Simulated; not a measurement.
{"formula": "Ba2Ga3Al4Sn", "space_group": "P-4m2", "property": "Mössbauer parameters", "of": {"nucleus": "119Sn"}, "method": {"name": "r²SCAN", "program": "dft", "known_error": "In our tests its isomer shifts missed 27 measured ones by 0.12 mm/s on average, and its splittings were typically a quarter off, and too large for tin(II)."}, "notes": ["The parameters are for atoms at rest. Velocities are for the γ ray of 23.87 keV. The splitting has the sign of eQVzz, for the excited level's tabulated quadrupole moment Q of −132 mb (Stone, IAEA, INDC(NDS)-0833, 2021).", "The isomer shift is against CaSnO₃ or SnO₂, from the density at the nucleus by a straight line that is fitted to the measured shifts of 27 sites. How well it ranks similar crystals hasn't been tested.", "Spin–orbit coupling is left out, which can move the gradients at and beside Sn. In our tests it moved some heavy elements' by next to nothing, and Bi's in Bi₂Se₃ by over half."], "structure": {"cell": {"a": 4.669, "c": 10.923}, "sites": [["Ba", "2g", 0, 0.5, 0.2541], ["Ga", "1a", 0, 0, 0], ["Ga", "2g", 0, 0.5, 0.626], ["Al", "1c", 0.5, 0.5, 0.5], ["Al", "1d", 0, 0, 0.5], ["Al", "2g", 0, 0.5, 0.8651], ["Sn", "1b", 0.5, 0.5, 0]], "relaxed_in": "r²SCAN", "starting_structure": "a calculated one from the Alexandria database"}, "values": {"sites": {"Sn": {"isomer_shift_mm_per_s": 2.09, "quadrupole_splitting_mm_per_s": 1.2, "Vzz_1e21_V_per_m2": -14.4, "asymmetry": 0, "Vzz_axis": "along c"}}}, "ground_state": {"method": "r²SCAN", "program": "dft", "energy_above_hull_meV_per_atom": 37, "magnetic_order": "none"}, "notes_on_the_results": {"notes": ["By Löwdin's projections, Sn's valence shell holds 1.27 s and 2.63 p electrons, of which the p orbital along the axis of Vzz holds 1.00 electrons, and the two across it 0.82 each on average. These counts move charge from anions to cations, so they compare only between sites with like neighbours, and to about 0.03 electron. In our tests an imbalance of under 0.2 electron followed the gradient poorly. In a few test crystals an s electron was worth about +3.6 mm/s of shift, and a p electron −0.4."]}, "run_times": {"this_property": ["r²SCAN single point with electric field gradients (10 atoms, 1,620 k-points): 20 s on 16 vCPUs (AMD EPYC).", "r²SCAN single point with electric field gradients (10 atoms, 768 k-points): 47 s on 4 vCPUs (Intel Xeon).", "r²SCAN single point (10 atoms, 384 k-points): 32 s on 4 vCPUs (Intel Xeon).", "Together these used 11 vCPU-minutes."]}}